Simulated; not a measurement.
{"formula": "U2O(PO4)2", "space_group": "Cmce", "property": "electric field gradients and quadrupole couplings", "method": {"name": "r²SCAN+U (U = 1 eV on uranium)", "program": "dft", "known_error": "In our tests on 74 crystals, none a known magnet or with a U, 83 quadrupole couplings lay typically 10% from the measured ones, but small ones can be far off, and in four salts with nearly degenerate d orbitals Fe's Mössbauer splittings were mostly 1.6 to 3 times too large."}, "notes": ["The gradients are for atoms at rest. Vzz is the tensor's principal value of largest size. A coupling is the size of eQVzz/h, for the isotope's tabulated quadrupole moment Q (Stone, IAEA, INDC(NDS)-0833, 2021). A site's number counts its element's sites in the structure's order.", "Spin–orbit coupling is left out, which can move the gradients at and beside U. In our tests it moved some heavy elements' by next to nothing, and Bi's in Bi₂Se₃ by over half.", "The gradients are those of the magnetic state, whose order, uneven filling of the orbitals or slight distortion can give a site a gradient or an asymmetry that the structure's symmetry forbids. Where it makes a site's atoms differ, the largest is given. An NQR line leaves out the hyperfine field of that order, which would split it.", "The remaining notes are on the crystal's structure and ground state.", "The ground state's moments on uranium are the spins alone, without the orbital moments that spin–orbit coupling brings. The real moments on uranium, and their order, may be quite different, or they may vanish.", "In our tests on UO₂, CeO₂ and CeF₃, the gap in r²SCAN+U was about 1 to 3 eV too narrow (against the measured gaps in Chen and Kaltsoyannis, J. Phys. Chem. C 126, 11426, 2022; Lukens et al., Chemical Science, 2023; and Itoh et al., Journal of Luminescence, 2009).", "With spin–orbit coupling a gap in r²SCAN+U is usually too narrow, so it needn't be nearer the real one than the gap without.", "r²SCAN+U can choose the wrong magnetic order, or give one to a crystal that really has none."], "caution": "Some of these results are doubtful; see the notes after them.", "structure": {"cell": {"a": 7.117, "b": 9.054, "c": 12.75}, "sites": [["U", "8f", 0, 0.2082, 0.0698], ["P", "8f", 0, 0.1092, 0.3575], ["O", "4a", 0, 0, 0], ["O", "8f", 0, 0.0576, 0.6231], ["O", "8f", 0, 0.1407, 0.2412], ["O", "16g", 0.1689, 0.1827, 0.4147]], "relaxed_in": "r²SCAN+U (U = 1 eV on uranium)", "starting_structure": "a calculated one from the Materials Project"}, "values": {"sites": {"U": {"Vzz_1e21_V_per_m2": null}, "P": {"Vzz_1e21_V_per_m2": 1.77, "asymmetry": 0.97}, "O1": {"Vzz_1e21_V_per_m2": -0.54, "asymmetry": 1.0, "isotope": "17O", "quadrupole_coupling_size_MHz": 0.332, "highest_NQR_line_MHz": 0.088}, "O2": {"Vzz_1e21_V_per_m2": 9.24, "asymmetry": 0.14, "Vzz_axis": "towards a neighbouring P", "isotope": "17O", "quadrupole_coupling_size_MHz": 5.72, "highest_NQR_line_MHz": 1.71}, "O3": {"Vzz_1e21_V_per_m2": 9.06, "asymmetry": 0.14, "Vzz_axis": "towards a neighbouring P", "isotope": "17O", "quadrupole_coupling_size_MHz": 5.61, "highest_NQR_line_MHz": 1.68}, "O4": {"Vzz_1e21_V_per_m2": 8.55, "asymmetry": 0.33, "Vzz_axis": "towards a neighbouring P", "isotope": "17O", "quadrupole_coupling_size_MHz": 5.29, "highest_NQR_line_MHz": 1.56}}}, "ground_state": {"method": "r²SCAN+U", "program": "dft", "energy_above_hull_meV_per_atom": 0, "magnetic_order": "antiferromagnetic"}, "notes_on_the_results": {"notes": ["In 10²¹ V/m², Vzz comes out as −9.34 (asymmetry 0.71) at U. That isn't given as a value, since the f shell may be partly filled, and this calculation can't be relied on for which of its orbitals are filled.", "By Löwdin's projections, O2's p orbital along the axis of Vzz holds 1.52 electrons, and the two across it 1.76 each on average; O3's p orbital along the axis of Vzz holds 1.53 electrons, and the two across it 1.76 each on average; O4's p orbital along the axis of Vzz holds 1.54 electrons, and the two across it 1.75 each on average. These counts move charge from anions to cations, so they compare only between sites with like neighbours, and to about 0.03 electron. In our tests such counts followed large changes of a gradient, but not always those of about 10%.", "Where the asymmetry is near 1, Vzz's sign and axis say little.", "The remaining notes are on the crystal's structure and ground state.", "The electrons with a U may settle in several states, and this is the lowest that a search found in this cell."]}, "run_times": {"this_property": ["r²SCAN+U single point with electric field gradients (26 atoms, 96 k-points, spin-polarised): 1.8 min on 16 vCPUs (AMD EPYC).", "r²SCAN+U single point (26 atoms, 96 k-points, spin-polarised): 1.7 min on 16 vCPUs (AMD EPYC).", "Together these used 56 vCPU-minutes."]}}